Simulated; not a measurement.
{"material": "amorphous B₀.₉Be₀.₁O₁.₄₅ on GaN", "family": "amorphous insulators on GaN and silicon carbide", "design": {"channel": "GaN", "host": "B", "guest": "Be", "share": 0.1, "nitrogen": 0}, "what": "one periodic stack of amorphous B₀.₉Be₀.₁O₁.₄₅ and GaN(0001), with two interfaces", "formula": "Be6Ga120B52H18N120O93", "method": "Quenched from the melt with the learned potential PET-MAD, and partly relaxed in r²SCAN with the channel's inner planes held. The barriers use this stack's line-up, HSE06 edges for the channel, and dielectric-dependent PBE0 edges for the vibrating glass. The channel is two mirrored halves, whose backs are capped with hydrogen and face each other across a gap.", "check_against_measurements": {"summary": "Barriers for holes were compared with 18 photoemission values from three groups, mostly of simple oxides on GaN. A change of insulator within one group's values was 0.63 eV off, against 1.03 eV for predicting no change, but among the metal oxides alone it was hardly better than predicting no change. Barriers for electrons failed the same check (1.6 eV off, no better than no change), and oxynitrides, the interface's own dipole and the other properties are unchecked.", "properties": {"barrier for holes": {"bar": "missed, with an error in a change of 0.63 eV, where 0.5 was allowed and predicting no change gives 1.03", "least_change_taken_as_resolved": "0.65 eV"}}, "failed": {"barrier for electrons": "an error in a change of 1.63 eV, against a bar of 0.50 and 1.60 for predicting no change"}}, "known_limit": "Against 12 measured cases on GaN and SiC, ten of this method's conduction edges were within about 0.8 eV, as often high as low. MgO's was about 3 eV too low, and that of an oxide of Al and Ti 1.5 eV too high. So a change in the barrier for electrons between insulators was no better than predicting none.", "caveats": ["By our own rule, a cell is partly crystallised if its cations' strongest Bragg peak is over half a perfect crystal's. Glassy ones have 0.15 to 0.4 of it, and some lie between.", "The hybrid's gaps of these glasses can miss those of real films by about 2 eV either way. Silica's is 9.9 eV against a measured 8.9 (Afanas'ev and Stesmans, 2000), and MgO's barriers on GaN are 2.3 eV for holes and 0.1 for electrons, against a measured 1.2 and 2.8 (Supardan and colleagues, 2019)."], "quench_ps": 13.8, "partly_crystallised": false, "strongest_bragg_peak_of_the_cations": 0.165, "barriers_ev": {"electrons": 4.626, "holes": 2.236}, "r2scan_gap_at_one_k_point_ev": 1.502, "largest_force_left_ev_angstrom": 0.11, "structure_from_learned_potential": {"lattice_angstrom": [[9.567, 5.524, 0.0], [-9.567, 5.524, 0.0], [0.0, 0.0, 49.519]], "sites_fractional": [["Ga", 0.9961, 0.5016, 0.5677], ["Ga", 0.171, 0.8394, 0.568], ["Ga", 0.997, 0.9973, 0.5675], ["Ga", 0.1662, 0.3388, 0.5647], ["Ga", 0.3368, 0.6647, 0.5671], ["Ga", 0.3295, 0.1667, 0.5628], ["Ga", 0.4937, 0.4942, 0.5662], ["Ga", 0.6632, 0.8348, 0.5675], ["Ga", 0.5005, 0.0007, 0.5594], ["Ga", 0.6649, 0.3362, 0.5647], ["Ga", 0.8346, 0.6653, 0.5677], ["Ga", 0.8449, 0.1716, 0.5676], ["N", 0.1691, 0.6693, 0.5561], ["N", 0.3347, 0.0019, 0.5516], ["N", 0.1612, 0.1667, 0.5535], ["N", 0.3327, 0.5008, 0.5521], ["N", 0.4966, 0.8326, 0.5524], ["N", 0.4982, 0.3315, 0.5516], ["N", 0.6646, 0.6659, 0.5555], ["N", 0.831, 0.9984, 0.5542], ["N", 0.6721, 0.1683, 0.5552], ["N", 0.8306, 0.4989, 0.5524], ["N", 0.0018, 0.8323, 0.5542], ["N", 0.0005, 0.3402, 0.5526], ["Ga", 0.1669, 0.6667, 0.5154], ["Ga", 0.3317, 0.9994, 0.5126], ["Ga", 0.1646, 0.1664, 0.5139], ["Ga", 0.3333, 0.5, 0.5136], ["Ga", 0.4995, 0.831, 0.5131], ["Ga", 0.5001, 0.3339, 0.5131], ["Ga", 0.6668, 0.6663, 0.5152], ["Ga", 0.8331, 0.9995, 0.5147], ["Ga", 0.6698, 0.1688, 0.5138], ["Ga", 0.8338, 0.5007, 0.5139], ["Ga", 0.0, 0.8328, 0.5148], ["Ga", 0.0001, 0.335, 0.5139], ["N", 0.0, 0.5, 0.5012], ["N", 0.1667, 0.8333, 0.5012], ["N", 0.0, 0.0, 0.5012], ["N", 0.1667, 0.3333, 0.5012], ["N", 0.3333, 0.6667, 0.5012], ["N", 0.3333, 0.1667, 0.5012], ["N", 0.5, 0.5, 0.5012], ["N", 0.6667, 0.8333, 0.5012], ["N", 0.5, 0.0, 0.5012], ["N", 0.6667, 0.3333, 0.5012], ["N", 0.8333, 0.6667, 0.5012], ["N", 0.8333, 0.1667, 0.5012], ["Ga", 0.0, 0.5, 0.4617], ["Ga", 0.1667, 0.8333, 0.4617], ["Ga", 0.0, 0.0, 0.4617], ["Ga", 0.1667, 0.3333, 0.4617], ["Ga", 0.3333, 0.6667, 0.4617], ["Ga", 0.3333, 0.1667, 0.4617], ["Ga", 0.5, 0.5, 0.4617], ["Ga", 0.6667, 0.8333, 0.4617], ["Ga", 0.5, 0.0, 0.4617], ["Ga", 0.6667, 0.3333, 0.4617], ["Ga", 0.8333, 0.6667, 0.4617], ["Ga", 0.8333, 0.1667, 0.4617], ["N", 0.1667, 0.6667, 0.4488], ["N", 0.3333, 1.0, 0.4488], ["N", 0.1667, 0.1667, 0.4488], ["N", 0.3333, 0.5, 0.4488], ["N", 0.5, 0.8333, 0.4488], ["N", 0.5, 0.3333, 0.4488], ["N", 0.6667, 0.6667, 0.4488], ["N", 0.8333, 1.0, 0.4488], ["N", 0.6667, 0.1667, 0.4488], ["N", 0.8333, 0.5, 0.4488], ["N", 0.0, 0.8333, 0.4488], ["N", 1.0, 0.3333, 0.4488], ["Ga", 0.1667, 0.6667, 0.4093], ["Ga", 0.3333, 1.0, 0.4093], ["Ga", 0.1667, 0.1667, 0.4093], ["Ga", 0.3333, 0.5, 0.4093], ["Ga", 0.5, 0.8333, 0.4093], ["Ga", 0.5, 0.3333, 0.4093], ["Ga", 0.6667, 0.6667, 0.4093], ["Ga", 0.8333, 1.0, 0.4093], ["Ga", 0.6667, 0.1667, 0.4093], ["Ga", 0.8333, 0.5, 0.4093], ["Ga", 0.0, 0.8333, 0.4093], ["Ga", 1.0, 0.3333, 0.4093], ["N", 0.0, 0.5, 0.3963], ["N", 0.1667, 0.8333, 0.3963], ["N", 0.0, 0.0, 0.3963], ["N", 0.1667, 0.3333, 0.3963], ["N", 0.3333, 0.6667, 0.3963], ["N", 0.3333, 0.1667, 0.3963], ["N", 0.5, 0.5, 0.3963], ["N", 0.6667, 0.8333, 0.3963], ["N", 0.5, 0.0, 0.3963], ["N", 0.6667, 0.3333, 0.3963], ["N", 0.8333, 0.6667, 0.3963], ["N", 0.8333, 0.1667, 0.3963], ["Ga", 0.0, 0.5, 0.3568], ["Ga", 0.1667, 0.8333, 0.3568], ["Ga", 0.0, 0.0, 0.3568], ["Ga", 0.1667, 0.3333, 0.3568], ["Ga", 0.3333, 0.6667, 0.3568], ["Ga", 0.3333, 0.1667, 0.3568], ["Ga", 0.5, 0.5, 0.3568], ["Ga", 0.6667, 0.8333, 0.3568], ["Ga", 0.5, 0.0, 0.3568], ["Ga", 0.6667, 0.3333, 0.3568], ["Ga", 0.8333, 0.6667, 0.3568], ["Ga", 0.8333, 0.1667, 0.3568], ["N", 0.1667, 0.6667, 0.3439], ["N", 0.3333, 1.0, 0.3439], ["N", 0.1667, 0.1667, 0.3439], ["N", 0.3333, 0.5, 0.3439], ["N", 0.5, 0.8333, 0.3439], ["N", 0.5, 0.3333, 0.3439], ["N", 0.6667, 0.6667, 0.3439], ["N", 0.8333, 1.0, 0.3439], ["N", 0.6667, 0.1667, 0.3439], ["N", 0.8333, 0.5, 0.3439], ["N", 0.0, 0.8333, 0.3439], ["N", 1.0, 0.3333, 0.3439], ["H", 0.3333, 1.0, 0.3233], ["H", 0.1667, 0.1667, 0.3233], ["H", 0.3333, 0.5, 0.3233], ["H", 0.5, 0.8333, 0.3233], ["H", 0.6667, 0.6667, 0.3233], ["H", 0.6667, 0.1667, 0.3233], ["H", 0.8333, 0.5, 0.3233], ["H", 0.0, 0.8333, 0.3233], ["H", 1.0, 0.3333, 0.3233], ["Ga", 0.999, 0.5018, 0.9978], ["Ga", 0.1708, 0.835, 0.9986], ["Ga", 0.9977, 0.0046, 0.0054], ["Ga", 0.17, 0.3513, 0.0019], ["Ga", 0.3219, 0.6535, 0.003], ["Ga", 0.3344, 0.1697, 0.9983], ["Ga", 0.4997, 0.4994, 0.9995], ["Ga", 0.6633, 0.8319, 0.9969], ["Ga", 0.4999, 0.9974, 0.9993], ["Ga", 0.6647, 0.3306, 0.0001], ["Ga", 0.837, 0.6623, 0.0036], ["Ga", 0.8311, 0.1772, 0.9999], ["N", 0.1643, 0.6688, 0.0141], ["N", 0.3338, 0.0026, 0.0118], ["N", 0.1655, 0.1742, 0.0116], ["N", 0.3399, 0.4998, 0.0159], ["N", 0.4952, 0.8241, 0.012], ["N", 0.4988, 0.3336, 0.0123], ["N", 0.67, 0.6674, 0.0117], ["N", 0.8292, 0.004, 0.0114], ["N", 0.6612, 0.163, 0.0142], ["N", 0.8304, 0.4955, 0.0139], ["N", 0.0014, 0.837, 0.0118], ["N", 0.9999, 0.3381, 0.0137], ["Ga", 0.1658, 0.6665, 0.0526], ["Ga", 0.3342, 0.0004, 0.0515], ["Ga", 0.1689, 0.1696, 0.0525], ["Ga", 0.3347, 0.5002, 0.054], ["Ga", 0.4995, 0.8323, 0.0518], ["Ga", 0.5003, 0.3336, 0.0518], ["Ga", 0.6658, 0.6665, 0.0519], ["Ga", 0.8306, 0.0007, 0.0523], ["Ga", 0.6655, 0.1661, 0.0526], ["Ga", 0.8331, 0.4979, 0.0528], ["Ga", 0.0013, 0.8329, 0.053], ["Ga", 0.9997, 0.3345, 0.0526], ["N", 0.0, 0.5, 0.0654], ["N", 0.1667, 0.8333, 0.0654], ["N", 0.0, 0.0, 0.0654], ["N", 0.1667, 0.3333, 0.0654], ["N", 0.3333, 0.6667, 0.0654], ["N", 0.3333, 0.1667, 0.0654], ["N", 0.5, 0.5, 0.0654], ["N", 0.6667, 0.8333, 0.0654], ["N", 0.5, 0.0, 0.0654], ["N", 0.6667, 0.3333, 0.0654], ["N", 0.8333, 0.6667, 0.0654], ["N", 0.8333, 0.1667, 0.0654], ["Ga", 0.0, 0.5, 0.1049], ["Ga", 0.1667, 0.8333, 0.1049], ["Ga", 0.0, 0.0, 0.1049], ["Ga", 0.1667, 0.3333, 0.1049], ["Ga", 0.3333, 0.6667, 0.1049], ["Ga", 0.3333, 0.1667, 0.1049], ["Ga", 0.5, 0.5, 0.1049], ["Ga", 0.6667, 0.8333, 0.1049], ["Ga", 0.5, 0.0, 0.1049], ["Ga", 0.6667, 0.3333, 0.1049], ["Ga", 0.8333, 0.6667, 0.1049], ["Ga", 0.8333, 0.1667, 0.1049], ["N", 0.1667, 0.6667, 0.1178], ["N", 0.3333, 1.0, 0.1178], ["N", 0.1667, 0.1667, 0.1178], ["N", 0.3333, 0.5, 0.1178], ["N", 0.5, 0.8333, 0.1178], ["N", 0.5, 0.3333, 0.1178], ["N", 0.6667, 0.6667, 0.1178], ["N", 0.8333, 1.0, 0.1178], ["N", 0.6667, 0.1667, 0.1178], ["N", 0.8333, 0.5, 0.1178], ["N", 0.0, 0.8333, 0.1178], ["N", 1.0, 0.3333, 0.1178], ["Ga", 0.1667, 0.6667, 0.1573], ["Ga", 0.3333, 1.0, 0.1573], ["Ga", 0.1667, 0.1667, 0.1573], ["Ga", 0.3333, 0.5, 0.1573], ["Ga", 0.5, 0.8333, 0.1573], ["Ga", 0.5, 0.3333, 0.1573], ["Ga", 0.6667, 0.6667, 0.1573], ["Ga", 0.8333, 1.0, 0.1573], ["Ga", 0.6667, 0.1667, 0.1573], ["Ga", 0.8333, 0.5, 0.1573], ["Ga", 0.0, 0.8333, 0.1573], ["Ga", 1.0, 0.3333, 0.1573], ["N", 0.0, 0.5, 0.1703], ["N", 0.1667, 0.8333, 0.1703], ["N", 0.0, 0.0, 0.1703], ["N", 0.1667, 0.3333, 0.1703], ["N", 0.3333, 0.6667, 0.1703], ["N", 0.3333, 0.1667, 0.1703], ["N", 0.5, 0.5, 0.1703], ["N", 0.6667, 0.8333, 0.1703], ["N", 0.5, 0.0, 0.1703], ["N", 0.6667, 0.3333, 0.1703], ["N", 0.8333, 0.6667, 0.1703], ["N", 0.8333, 0.1667, 0.1703], ["Ga", 0.0, 0.5, 0.2098], ["Ga", 0.1667, 0.8333, 0.2098], ["Ga", 0.0, 0.0, 0.2098], ["Ga", 0.1667, 0.3333, 0.2098], ["Ga", 0.3333, 0.6667, 0.2098], ["Ga", 0.3333, 0.1667, 0.2098], ["Ga", 0.5, 0.5, 0.2098], ["Ga", 0.6667, 0.8333, 0.2098], ["Ga", 0.5, 0.0, 0.2098], ["Ga", 0.6667, 0.3333, 0.2098], ["Ga", 0.8333, 0.6667, 0.2098], ["Ga", 0.8333, 0.1667, 0.2098], ["N", 0.1667, 0.6667, 0.2227], ["N", 0.3333, 1.0, 0.2227], ["N", 0.1667, 0.1667, 0.2227], ["N", 0.3333, 0.5, 0.2227], ["N", 0.5, 0.8333, 0.2227], ["N", 0.5, 0.3333, 0.2227], ["N", 0.6667, 0.6667, 0.2227], ["N", 0.8333, 1.0, 0.2227], ["N", 0.6667, 0.1667, 0.2227], ["N", 0.8333, 0.5, 0.2227], ["N", 0.0, 0.8333, 0.2227], ["N", 1.0, 0.3333, 0.2227], ["H", 0.3333, 1.0, 0.2433], ["H", 0.1667, 0.1667, 0.2433], ["H", 0.3333, 0.5, 0.2433], ["H", 0.5, 0.8333, 0.2433], ["H", 0.6667, 0.6667, 0.2433], ["H", 0.6667, 0.1667, 0.2433], ["H", 0.8333, 0.5, 0.2433], ["H", 0.0, 0.8333, 0.2433], ["H", 1.0, 0.3333, 0.2433], ["Be", 0.6757, 0.2608, 0.8731], ["B", 0.5878, 0.638, 0.8606], ["O", 0.0094, 0.4288, 0.7285], ["O", 0.7428, 0.5336, 0.8046], ["O", 0.2739, 0.3754, 0.755], ["O", 0.9111, 0.2224, 0.6791], ["O", 0.5169, 0.3934, 0.7521], ["B", 0.0291, 0.5064, 0.7051], ["O", 0.5773, 0.841, 0.6943], ["O", 0.7249, 0.9177, 0.7851], ["B", 0.4604, 0.8297, 0.7059], ["B", 0.3631, 0.5112, 0.834], ["B", 0.6068, 0.016, 0.9416], ["Be", 0.3202, 0.4642, 0.615], ["B", 0.0371, 0.2373, 0.6127], ["O", 0.0091, 0.9038, 0.8574], ["B", 0.933, 0.4161, 0.7506], ["B", 0.7328, 0.4061, 0.8043], ["B", 0.0105, 0.959, 0.6762], ["O", 0.4319, 0.7894, 0.8034], ["O", 0.1852, 0.8929, 0.7533], ["O", 0.182, 0.8175, 0.9622], ["O", 0.1608, 0.1629, 0.8213], ["B", 0.8185, 0.893, 0.7979], ["B", 0.3843, 0.6595, 0.7961], ["O", 0.7034, 0.7667, 0.9163], ["O", 0.5815, 0.0126, 0.6647], ["Be", 0.4243, 0.8741, 0.8249], ["O", 0.1943, 0.5022, 0.9749], ["O", 0.1295, 0.9447, 0.8061], ["O", 0.3082, 0.5405, 0.812], ["Be", 0.1384, 0.2645, 0.8397], ["O", 0.9824, 0.5925, 0.9676], ["B", 0.4638, 0.5805, 0.6543], ["O", 0.5316, 0.9692, 0.9648], ["O", 0.4663, 0.6149, 0.848], ["B", 0.5413, 0.0846, 0.7565], ["O", 0.8788, 0.9487, 0.8905], ["B", 0.4406, 0.1594, 0.6535], ["O", 0.7446, 0.418, 0.8695], ["B", 0.5821, 0.4478, 0.7293], ["B", 0.2956, 0.0233, 0.6139], ["O", 0.2831, 0.1376, 0.7571], ["B", 0.8609, 0.5291, 0.6135], ["O", 0.8704, 0.4946, 0.7557], ["O", 0.384, 0.6387, 0.6022], ["B", 0.492, 0.0268, 0.682], ["O", 0.3735, 0.7192, 0.7211], ["O", 0.7772, 0.9788, 0.6678], ["O", 0.1486, 0.6322, 0.7033], ["B", 0.9573, 0.7645, 0.8523], ["O", 0.4144, 0.022, 0.7687], ["O", 0.9452, 0.0033, 0.8053], ["B", 0.249, 0.0674, 0.8946], ["B", 0.2945, 0.0264, 0.7593], ["O", 0.5126, 0.2934, 0.6416], ["B", 0.3133, 0.2614, 0.8228], ["B", 0.6373, 0.6161, 0.6938], ["O", 0.3271, 0.1479, 0.6006], ["B", 0.3794, 0.4527, 0.9429], ["O", 0.429, 0.4228, 0.6001], ["O", 0.6749, 0.7723, 0.8686], ["O", 0.4726, 0.1395, 0.6788], ["O", 0.7753, 0.7042, 0.6875], ["B", 0.2201, 0.5433, 0.9474], ["B", 0.021, 0.0232, 0.6279], ["O", 0.7715, 0.4444, 0.6352], ["O", 0.1707, 0.6259, 0.9382], ["O", 0.6336, 0.0388, 0.7623], ["O", 0.8589, 0.6667, 0.8685], ["O", 0.6007, 0.5736, 0.7201], ["O", 0.8436, 0.2559, 0.9669], ["O", 0.6482, 0.3921, 0.7131], ["O", 0.3264, 0.1187, 0.9173], ["O", 0.5718, 0.1854, 0.7379], ["B", 0.3455, 0.4999, 0.7613], ["O", 0.4632, 0.514, 0.9644], ["B", 0.8962, 0.7436, 0.7014], ["O", 0.0571, 0.1608, 0.6323], ["O", 0.3455, 0.4743, 0.6452], ["O", 0.6037, 0.3143, 0.6007], ["O", 0.3671, 0.34, 0.9294], ["O", 0.1917, 0.6813, 0.7509], ["B", 0.5102, 0.7345, 0.6156], ["O", 0.7348, 0.236, 0.7033], ["O", 0.6025, 0.2885, 0.803], ["O", 0.4109, 0.6273, 0.7701], ["B", 0.8564, 0.299, 0.6889], ["O", 0.9361, 0.443, 0.685], ["O", 0.7793, 0.1442, 0.8006], ["O", 0.782, 0.7589, 0.8047], ["O", 0.1583, 0.356, 0.6024], ["O", 0.6627, 0.3162, 0.9636], ["O", 0.4109, 0.9522, 0.8452], ["Be", 0.4457, 0.3007, 0.6104], ["O", 0.2342, 0.8961, 0.6028], ["B", 0.8695, 0.6117, 0.7463], ["O", 0.7099, 0.8275, 0.9622], ["O", 0.1356, 0.7429, 0.7919], ["B", 0.6518, 0.2736, 0.718], ["B", 0.4796, 0.2751, 0.8102], ["B", 0.7852, 0.6539, 0.7906], ["B", 0.2364, 0.6817, 0.7251], ["B", 0.7257, 0.2456, 0.9543], ["O", 0.2995, 0.5076, 0.9324], ["O", 0.6679, 0.152, 0.9333], ["B", 0.8966, 0.0928, 0.6775], ["O", 0.3, 0.3683, 0.8407], ["O", 0.5263, 0.7136, 0.6421], ["O", 0.0242, 0.9447, 0.6493], ["O", 0.7912, 0.213, 0.872], ["O", 0.0119, 0.864, 0.6939], ["B", 0.3343, 0.2079, 0.9371], ["O", 0.9113, 0.3107, 0.7679], ["B", 0.7512, 0.8271, 0.8916], ["O", 0.8326, 0.6816, 0.7646], ["O", 0.9084, 0.6611, 0.7211], ["O", 0.1228, 0.0692, 0.8926], ["O", 0.342, 0.0442, 0.6402], ["B", 0.003, 0.9718, 0.8804], ["B", 0.092, 0.8069, 0.8099], ["B", 0.8439, 0.2798, 0.7921], ["O", 0.9086, 0.1903, 0.6021], ["Be", 0.3671, 0.2948, 0.7621], ["O", 0.6143, 0.5317, 0.8623], ["O", 0.2825, 0.0057, 0.8749], ["O", 0.8293, 0.624, 0.6034], ["O", 0.0114, 0.728, 0.8308], ["O", 0.0005, 0.0703, 0.6861], ["B", 0.6782, 0.8392, 0.9361], ["O", 0.402, 0.2131, 0.8328], ["O", 0.9934, 0.9642, 0.6032], ["B", 0.1751, 0.778, 0.7653], ["O", 0.535, 0.5646, 0.6752], ["B", 0.1091, 0.6803, 0.9553], ["O", 0.3024, 0.162, 0.9629], ["B", 0.6446, 0.9402, 0.6744], ["B", 0.4147, 0.0411, 0.8651], ["B", 0.7137, 0.0348, 0.7824], ["O", 0.8437, 0.3852, 0.8068], ["B", 0.6442, 0.3542, 0.6271], ["O", 0.9556, 0.4968, 0.6036], ["B", 0.9032, 0.2406, 0.8617], ["B", 0.0744, 0.0263, 0.8113], ["O", 0.4275, 0.9344, 0.7023], ["O", 0.6297, 0.9239, 0.9269], ["B", 0.7406, 0.5336, 0.8668], ["O", 0.0197, 0.2683, 0.8519], ["O", 0.3944, 0.3218, 0.7978], ["O", 0.5301, 0.1479, 0.8746], ["O", 0.6177, 0.8428, 0.6025]]}, "structure_after_r2scan": {"lattice_angstrom": [[9.567, 5.524, 0.0], [-9.567, 5.524, 0.0], [0.0, 0.0, 49.519]], "sites_fractional": [["Ga", 0.9969, 0.5007, 0.5679], ["Ga", 0.1719, 0.8385, 0.5682], ["Ga", 0.9973, 0.9954, 0.5676], ["Ga", 0.1663, 0.3368, 0.5654], ["Ga", 0.3379, 0.6631, 0.5682], ["Ga", 0.3298, 0.1652, 0.5632], ["Ga", 0.4943, 0.4926, 0.5666], ["Ga", 0.664, 0.8322, 0.5682], ["Ga", 0.5006, 0.9994, 0.56], ["Ga", 0.6656, 0.3351, 0.5648], ["Ga", 0.836, 0.6646, 0.568], ["Ga", 0.8456, 0.1699, 0.5679], ["N", 0.1707, 0.6685, 0.5563], ["N", 0.3353, 0.0013, 0.5516], ["N", 0.1619, 0.1656, 0.5536], ["N", 0.3329, 0.4994, 0.5525], ["N", 0.4974, 0.8312, 0.5531], ["N", 0.4983, 0.33, 0.5517], ["N", 0.6655, 0.6641, 0.5556], ["N", 0.8307, 0.9964, 0.5543], ["N", 0.6727, 0.1671, 0.5553], ["N", 0.8315, 0.4981, 0.5525], ["N", 0.0029, 0.831, 0.5541], ["N", 0.0015, 0.339, 0.5529], ["Ga", 0.1673, 0.6668, 0.5157], ["Ga", 0.3319, 0.9995, 0.5128], ["Ga", 0.1647, 0.1664, 0.5142], ["Ga", 0.3332, 0.4998, 0.5139], ["Ga", 0.4994, 0.8307, 0.5136], ["Ga", 0.5, 0.3338, 0.5133], ["Ga", 0.667, 0.6661, 0.5154], ["Ga", 0.833, 0.9991, 0.5149], ["Ga", 0.6698, 0.1686, 0.5141], ["Ga", 0.834, 0.5007, 0.514], ["Ga", 0.0002, 0.8326, 0.5149], ["Ga", 0.0004, 0.3349, 0.5142], ["N", 0.0, 0.5, 0.5012], ["N", 0.1667, 0.8333, 0.5012], ["N", 0.0, 0.0, 0.5012], ["N", 0.1667, 0.3333, 0.5012], ["N", 0.3333, 0.6667, 0.5012], ["N", 0.3333, 0.1667, 0.5012], ["N", 0.5, 0.5, 0.5012], ["N", 0.6667, 0.8333, 0.5012], ["N", 0.5, 0.0, 0.5012], ["N", 0.6667, 0.3333, 0.5012], ["N", 0.8333, 0.6667, 0.5012], ["N", 0.8333, 0.1667, 0.5012], ["Ga", 0.0, 0.5, 0.4617], ["Ga", 0.1667, 0.8333, 0.4617], ["Ga", 0.0, 0.0, 0.4617], ["Ga", 0.1667, 0.3333, 0.4617], ["Ga", 0.3333, 0.6667, 0.4617], ["Ga", 0.3333, 0.1667, 0.4617], ["Ga", 0.5, 0.5, 0.4617], ["Ga", 0.6667, 0.8333, 0.4617], ["Ga", 0.5, 0.0, 0.4617], ["Ga", 0.6667, 0.3333, 0.4617], ["Ga", 0.8333, 0.6667, 0.4617], ["Ga", 0.8333, 0.1667, 0.4617], ["N", 0.1667, 0.6667, 0.4488], ["N", 0.3333, 1.0, 0.4488], ["N", 0.1667, 0.1667, 0.4488], ["N", 0.3333, 0.5, 0.4488], ["N", 0.5, 0.8333, 0.4488], ["N", 0.5, 0.3333, 0.4488], ["N", 0.6667, 0.6667, 0.4488], ["N", 0.8333, 1.0, 0.4488], ["N", 0.6667, 0.1667, 0.4488], ["N", 0.8333, 0.5, 0.4488], ["N", 0.0, 0.8333, 0.4488], ["N", 1.0, 0.3333, 0.4488], ["Ga", 0.1667, 0.6667, 0.4093], ["Ga", 0.3333, 1.0, 0.4093], ["Ga", 0.1667, 0.1667, 0.4093], ["Ga", 0.3333, 0.5, 0.4093], ["Ga", 0.5, 0.8333, 0.4093], ["Ga", 0.5, 0.3333, 0.4093], ["Ga", 0.6667, 0.6667, 0.4093], ["Ga", 0.8333, 1.0, 0.4093], ["Ga", 0.6667, 0.1667, 0.4093], ["Ga", 0.8333, 0.5, 0.4093], ["Ga", 0.0, 0.8333, 0.4093], ["Ga", 1.0, 0.3333, 0.4093], ["N", 0.0, 0.5, 0.3963], ["N", 0.1667, 0.8333, 0.3963], ["N", 0.0, 0.0, 0.3963], ["N", 0.1667, 0.3333, 0.3963], ["N", 0.3333, 0.6667, 0.3963], ["N", 0.3333, 0.1667, 0.3963], ["N", 0.5, 0.5, 0.3963], ["N", 0.6667, 0.8333, 0.3963], ["N", 0.5, 0.0, 0.3963], ["N", 0.6667, 0.3333, 0.3963], ["N", 0.8333, 0.6667, 0.3963], ["N", 0.8333, 0.1667, 0.3963], ["Ga", 0.0, 0.5, 0.3568], ["Ga", 0.1667, 0.8333, 0.3568], ["Ga", 0.0, 0.0, 0.3568], ["Ga", 0.1667, 0.3333, 0.3568], ["Ga", 0.3333, 0.6667, 0.3568], ["Ga", 0.3333, 0.1667, 0.3568], ["Ga", 0.5, 0.5, 0.3568], ["Ga", 0.6667, 0.8333, 0.3568], ["Ga", 0.5, 0.0, 0.3568], ["Ga", 0.6667, 0.3333, 0.3568], ["Ga", 0.8333, 0.6667, 0.3568], ["Ga", 0.8333, 0.1667, 0.3568], ["N", 0.1667, 0.6667, 0.3439], ["N", 0.3333, 1.0, 0.3439], ["N", 0.1667, 0.1667, 0.3439], ["N", 0.3333, 0.5, 0.3439], ["N", 0.5, 0.8333, 0.3439], ["N", 0.5, 0.3333, 0.3439], ["N", 0.6667, 0.6667, 0.3439], ["N", 0.8333, 1.0, 0.3439], ["N", 0.6667, 0.1667, 0.3439], ["N", 0.8333, 0.5, 0.3439], ["N", 0.0, 0.8333, 0.3439], ["N", 1.0, 0.3333, 0.3439], ["H", 0.3333, 1.0, 0.3233], ["H", 0.1667, 0.1667, 0.3233], ["H", 0.3333, 0.5, 0.3233], ["H", 0.5, 0.8333, 0.3233], ["H", 0.6667, 0.6667, 0.3233], ["H", 0.6667, 0.1667, 0.3233], ["H", 0.8333, 0.5, 0.3233], ["H", 0.0, 0.8333, 0.3233], ["H", 1.0, 0.3333, 0.3233], ["Ga", 0.9949, 0.4926, 0.995], ["Ga", 0.1712, 0.8399, 0.9999], ["Ga", 0.9943, 0.9995, 0.0061], ["Ga", 0.1717, 0.3386, 0.0036], ["Ga", 0.3181, 0.6518, 0.0014], ["Ga", 0.334, 0.175, 0.999], ["Ga", 0.4985, 0.5046, 0.9979], ["Ga", 0.6648, 0.8305, 0.9972], ["Ga", 0.5002, 0.9988, 0.9991], ["Ga", 0.6642, 0.3334, 0.0009], ["Ga", 0.8491, 0.6583, 0.9992], ["Ga", 0.8373, 0.183, 0.0011], ["N", 0.1625, 0.6708, 0.0135], ["N", 0.3364, 0.0085, 0.0117], ["N", 0.1628, 0.1653, 0.0137], ["N", 0.3365, 0.4986, 0.0151], ["N", 0.4945, 0.8247, 0.0111], ["N", 0.5, 0.3394, 0.0125], ["N", 0.6767, 0.6672, 0.0101], ["N", 0.8293, 0.0056, 0.0118], ["N", 0.6632, 0.1639, 0.0138], ["N", 0.8327, 0.4921, 0.0142], ["N", 0.0002, 0.8354, 0.0128], ["N", 0.0077, 0.3373, 0.0145], ["Ga", 0.165, 0.6661, 0.052], ["Ga", 0.3341, 0.0013, 0.0516], ["Ga", 0.1676, 0.1676, 0.0534], ["Ga", 0.3347, 0.5006, 0.0536], ["Ga", 0.4989, 0.8319, 0.0513], ["Ga", 0.5008, 0.3352, 0.0518], ["Ga", 0.6683, 0.6661, 0.0507], ["Ga", 0.8306, 0.0009, 0.0524], ["Ga", 0.6656, 0.1664, 0.0525], ["Ga", 0.834, 0.4988, 0.0525], ["Ga", 0.9998, 0.8314, 0.0529], ["Ga", 0.0009, 0.3353, 0.0529], ["N", 0.0, 0.5, 0.0654], ["N", 0.1667, 0.8333, 0.0654], ["N", 0.0, 0.0, 0.0654], ["N", 0.1667, 0.3333, 0.0654], ["N", 0.3333, 0.6667, 0.0654], ["N", 0.3333, 0.1667, 0.0654], ["N", 0.5, 0.5, 0.0654], ["N", 0.6667, 0.8333, 0.0654], ["N", 0.5, 0.0, 0.0654], ["N", 0.6667, 0.3333, 0.0654], ["N", 0.8333, 0.6667, 0.0654], ["N", 0.8333, 0.1667, 0.0654], ["Ga", 0.0, 0.5, 0.1049], ["Ga", 0.1667, 0.8333, 0.1049], ["Ga", 0.0, 0.0, 0.1049], ["Ga", 0.1667, 0.3333, 0.1049], ["Ga", 0.3333, 0.6667, 0.1049], ["Ga", 0.3333, 0.1667, 0.1049], ["Ga", 0.5, 0.5, 0.1049], ["Ga", 0.6667, 0.8333, 0.1049], ["Ga", 0.5, 0.0, 0.1049], ["Ga", 0.6667, 0.3333, 0.1049], ["Ga", 0.8333, 0.6667, 0.1049], ["Ga", 0.8333, 0.1667, 0.1049], ["N", 0.1667, 0.6667, 0.1178], ["N", 0.3333, 1.0, 0.1178], ["N", 0.1667, 0.1667, 0.1178], ["N", 0.3333, 0.5, 0.1178], ["N", 0.5, 0.8333, 0.1178], ["N", 0.5, 0.3333, 0.1178], ["N", 0.6667, 0.6667, 0.1178], ["N", 0.8333, 1.0, 0.1178], ["N", 0.6667, 0.1667, 0.1178], ["N", 0.8333, 0.5, 0.1178], ["N", 0.0, 0.8333, 0.1178], ["N", 1.0, 0.3333, 0.1178], ["Ga", 0.1667, 0.6667, 0.1573], ["Ga", 0.3333, 1.0, 0.1573], ["Ga", 0.1667, 0.1667, 0.1573], ["Ga", 0.3333, 0.5, 0.1573], ["Ga", 0.5, 0.8333, 0.1573], ["Ga", 0.5, 0.3333, 0.1573], ["Ga", 0.6667, 0.6667, 0.1573], ["Ga", 0.8333, 1.0, 0.1573], ["Ga", 0.6667, 0.1667, 0.1573], ["Ga", 0.8333, 0.5, 0.1573], ["Ga", 0.0, 0.8333, 0.1573], ["Ga", 1.0, 0.3333, 0.1573], ["N", 0.0, 0.5, 0.1703], ["N", 0.1667, 0.8333, 0.1703], ["N", 0.0, 0.0, 0.1703], ["N", 0.1667, 0.3333, 0.1703], ["N", 0.3333, 0.6667, 0.1703], ["N", 0.3333, 0.1667, 0.1703], ["N", 0.5, 0.5, 0.1703], ["N", 0.6667, 0.8333, 0.1703], ["N", 0.5, 0.0, 0.1703], ["N", 0.6667, 0.3333, 0.1703], ["N", 0.8333, 0.6667, 0.1703], ["N", 0.8333, 0.1667, 0.1703], ["Ga", 0.0, 0.5, 0.2098], ["Ga", 0.1667, 0.8333, 0.2098], ["Ga", 0.0, 0.0, 0.2098], ["Ga", 0.1667, 0.3333, 0.2098], ["Ga", 0.3333, 0.6667, 0.2098], ["Ga", 0.3333, 0.1667, 0.2098], ["Ga", 0.5, 0.5, 0.2098], ["Ga", 0.6667, 0.8333, 0.2098], ["Ga", 0.5, 0.0, 0.2098], ["Ga", 0.6667, 0.3333, 0.2098], ["Ga", 0.8333, 0.6667, 0.2098], ["Ga", 0.8333, 0.1667, 0.2098], ["N", 0.1667, 0.6667, 0.2227], ["N", 0.3333, 1.0, 0.2227], ["N", 0.1667, 0.1667, 0.2227], ["N", 0.3333, 0.5, 0.2227], ["N", 0.5, 0.8333, 0.2227], ["N", 0.5, 0.3333, 0.2227], ["N", 0.6667, 0.6667, 0.2227], ["N", 0.8333, 1.0, 0.2227], ["N", 0.6667, 0.1667, 0.2227], ["N", 0.8333, 0.5, 0.2227], ["N", 0.0, 0.8333, 0.2227], ["N", 1.0, 0.3333, 0.2227], ["H", 0.3333, 1.0, 0.2433], ["H", 0.1667, 0.1667, 0.2433], ["H", 0.3333, 0.5, 0.2433], ["H", 0.5, 0.8333, 0.2433], ["H", 0.6667, 0.6667, 0.2433], ["H", 0.6667, 0.1667, 0.2433], ["H", 0.8333, 0.5, 0.2433], ["H", 0.0, 0.8333, 0.2433], ["H", 1.0, 0.3333, 0.2433], ["Be", 0.6973, 0.2485, 0.882], ["B", 0.6443, 0.6234, 0.8633], ["O", 0.0331, 0.4276, 0.7335], ["O", 0.7657, 0.5386, 0.8091], ["O", 0.3352, 0.4157, 0.7684], ["O", 0.9295, 0.2169, 0.6843], ["O", 0.5568, 0.3877, 0.7611], ["B", 0.0464, 0.5044, 0.7103], ["O", 0.5796, 0.8478, 0.7006], ["O", 0.7521, 0.9212, 0.7904], ["B", 0.46, 0.838, 0.7107], ["B", 0.3995, 0.5286, 0.84], ["B", 0.6006, 0.0306, 0.943], ["Be", 0.32, 0.4575, 0.616], ["B", 0.036, 0.2286, 0.6134], ["O", 0.0377, 0.8978, 0.8716], ["B", 0.9491, 0.4119, 0.7546], ["B", 0.7555, 0.4129, 0.8132], ["B", 0.0012, 0.9365, 0.6762], ["O", 0.4738, 0.8316, 0.8149], ["O", 0.2112, 0.9196, 0.7628], ["O", 0.1599, 0.837, 0.963], ["O", 0.1853, 0.1814, 0.828], ["B", 0.8508, 0.9026, 0.8029], ["B", 0.4239, 0.7018, 0.8071], ["O", 0.6653, 0.7598, 0.918], ["O", 0.5867, 0.0074, 0.6674], ["Be", 0.4587, 0.9117, 0.8365], ["O", 0.1763, 0.5216, 0.9736], ["O", 0.1538, 0.9571, 0.8176], ["O", 0.3442, 0.5831, 0.8226], ["Be", 0.1509, 0.2881, 0.8418], ["O", 0.9535, 0.6167, 0.9696], ["B", 0.4546, 0.5713, 0.6572], ["O", 0.5051, 0.9959, 0.963], ["O", 0.5309, 0.6046, 0.8485], ["B", 0.556, 0.0799, 0.7623], ["O", 0.8899, 0.9252, 0.9036], ["B", 0.4488, 0.1593, 0.6536], ["O", 0.7923, 0.4063, 0.883], ["B", 0.5893, 0.4282, 0.7357], ["B", 0.3021, 0.0223, 0.6141], ["O", 0.3087, 0.1607, 0.7715], ["B", 0.865, 0.5293, 0.6138], ["O", 0.8839, 0.488, 0.7583], ["O", 0.3828, 0.6331, 0.6035], ["B", 0.4931, 0.0238, 0.6829], ["O", 0.3792, 0.7413, 0.7291], ["O", 0.7803, 0.9735, 0.6733], ["O", 0.1563, 0.637, 0.7091], ["B", 0.9942, 0.7627, 0.8645], ["O", 0.4419, 0.0416, 0.7781], ["O", 0.9724, 0.0175, 0.8115], ["B", 0.2674, 0.079, 0.9091], ["B", 0.3214, 0.0493, 0.7705], ["O", 0.5168, 0.2936, 0.6416], ["B", 0.3354, 0.278, 0.8332], ["B", 0.6095, 0.5907, 0.6993], ["O", 0.3308, 0.1468, 0.601], ["B", 0.3821, 0.5117, 0.9433], ["O", 0.4311, 0.4208, 0.6006], ["O", 0.7292, 0.7559, 0.8726], ["O", 0.4826, 0.1414, 0.6786], ["O", 0.7469, 0.6763, 0.6921], ["B", 0.2028, 0.5757, 0.9471], ["B", 0.0167, 0.0123, 0.6282], ["O", 0.7755, 0.4459, 0.6356], ["O", 0.1311, 0.6389, 0.9384], ["O", 0.6456, 0.0302, 0.7678], ["O", 0.9094, 0.6545, 0.8809], ["O", 0.5746, 0.5352, 0.7249], ["O", 0.8671, 0.3076, 0.9712], ["O", 0.6518, 0.3748, 0.718], ["O", 0.3558, 0.1771, 0.9269], ["O", 0.5754, 0.1605, 0.7403], ["B", 0.3932, 0.5422, 0.7728], ["O", 0.4605, 0.5692, 0.966], ["B", 0.8749, 0.7171, 0.7032], ["O", 0.0526, 0.1498, 0.6329], ["O", 0.3422, 0.4641, 0.6462], ["O", 0.6087, 0.3174, 0.6008], ["O", 0.3728, 0.3987, 0.9301], ["O", 0.1858, 0.6957, 0.7564], ["B", 0.5115, 0.7239, 0.617], ["O", 0.749, 0.229, 0.7073], ["O", 0.6319, 0.3023, 0.8224], ["O", 0.4484, 0.6713, 0.7805], ["B", 0.8736, 0.2933, 0.6938], ["O", 0.9535, 0.4373, 0.6903], ["O", 0.7894, 0.1445, 0.8056], ["O", 0.827, 0.7715, 0.8085], ["O", 0.1586, 0.3472, 0.6032], ["O", 0.6621, 0.325, 0.964], ["O", 0.4274, 0.9704, 0.8584], ["Be", 0.4491, 0.2992, 0.6107], ["O", 0.2395, 0.8954, 0.6027], ["B", 0.8774, 0.6022, 0.7492], ["O", 0.7124, 0.8624, 0.9621], ["O", 0.1462, 0.7546, 0.7992], ["B", 0.6607, 0.2584, 0.7221], ["B", 0.5084, 0.2932, 0.8266], ["B", 0.8145, 0.6584, 0.7946], ["B", 0.2391, 0.695, 0.7315], ["B", 0.7433, 0.2712, 0.9566], ["O", 0.3026, 0.5671, 0.9327], ["O", 0.706, 0.1654, 0.9382], ["B", 0.9059, 0.0843, 0.6817], ["O", 0.3102, 0.388, 0.8472], ["O", 0.528, 0.7008, 0.6434], ["O", 0.0136, 0.9273, 0.6488], ["O", 0.7772, 0.1741, 0.8689], ["O", 0.9882, 0.8317, 0.6928], ["B", 0.3472, 0.2754, 0.9417], ["O", 0.923, 0.3051, 0.772], ["B", 0.7611, 0.8119, 0.8978], ["O", 0.8517, 0.6782, 0.768], ["O", 0.897, 0.6434, 0.7232], ["O", 0.1298, 0.0524, 0.9092], ["O", 0.3535, 0.043, 0.64], ["B", 0.0192, 0.9557, 0.8946], ["B", 0.1125, 0.8173, 0.8194], ["B", 0.8575, 0.2794, 0.7964], ["O", 0.9086, 0.1839, 0.6023], ["Be", 0.4121, 0.3181, 0.7748], ["O", 0.6715, 0.5182, 0.8668], ["O", 0.3038, 0.0067, 0.8924], ["O", 0.8345, 0.6248, 0.6036], ["O", 0.0406, 0.7358, 0.8407], ["O", 0.0089, 0.0549, 0.6871], ["B", 0.6589, 0.8497, 0.9368], ["O", 0.4147, 0.2301, 0.8472], ["O", 0.9946, 0.9592, 0.6029], ["B", 0.1852, 0.7951, 0.7727], ["O", 0.5036, 0.5595, 0.6818], ["B", 0.0793, 0.7016, 0.9558], ["O", 0.3099, 0.2561, 0.9685], ["B", 0.6486, 0.9397, 0.6798], ["B", 0.4334, 0.0501, 0.8801], ["B", 0.7295, 0.0319, 0.7878], ["O", 0.8648, 0.3891, 0.8107], ["B", 0.6485, 0.3564, 0.6273], ["O", 0.9575, 0.4944, 0.6038], ["B", 0.8973, 0.2286, 0.8595], ["B", 0.1013, 0.0427, 0.8186], ["O", 0.4195, 0.9327, 0.7029], ["O", 0.6029, 0.9274, 0.9277], ["B", 0.7928, 0.5227, 0.8772], ["O", 0.021, 0.2816, 0.8508], ["O", 0.4356, 0.3424, 0.8104], ["O", 0.5493, 0.1582, 0.8895], ["O", 0.6199, 0.8299, 0.6035]]}, "definitions": "The barrier for holes is the channel's valence edge less the insulator's, and that for electrons is the insulator's conduction edge less the channel's. By our own rule, the glass's valence edge passes over one filled level for every 20 anions, which in oxides usually puts it 0.2 to 0.7 eV under the highest, and with nitrogen can put it further. Its conduction edge passes over up to as many empty levels that are spread over fewer than ten atoms.", "run_times": ["r²SCAN and HSE06 on the channel's crystal (4 atoms): 11 s on 16 vCPUs (Intel Xeon).", "melt, quench and vibrations of the glass with PET-MAD, 6 runs (130 atoms): 5,224 to 5,422 s each on 4 vCPUs (AMD EPYC).", "r²SCAN relaxation of the glass in the DFT code, 6 runs (130 atoms): 311 to 1,021 s each on 16 vCPUs (AMD EPYC, Intel Xeon).", "levels of the glass in the DFT code, once with HSE06 and twice with dielectric-dependent PBE0, 6 runs (130 atoms): 217 to 581 s each on 16 vCPUs (AMD EPYC, Intel Xeon).", "melt and quench of the insulator on the channel with PET-MAD, 10 runs (319 atoms): 1,572 to 3,678 s each on 16 vCPUs (AMD EPYC).", "r²SCAN relaxation of the stack in the DFT code, 10 runs (409 atoms): 523 to 881 s each on 16 vCPUs (AMD EPYC, Intel Xeon)."]}